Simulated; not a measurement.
{"title": "On bare rutile SnO₂(110), In(CH₃)₃ converts the oxide: one Sn atom leaves with CH₃ ligands, and the rest of the reagent stays", "sort": "conversion", "process": "A model of a step in thermal atomic layer etching. Materials and reagents are varied systematically, so this pair needn't be a known or workable etch.", "surface": "bare rutile SnO₂(110). The reacting atom is one of the top Sn atoms, chosen for its low coordination. It starts with 5 O as neighbours.", "notation": "Each energy is that of its equation's right side less the left, so it's negative where energy is released. What isn't in square brackets is a gas.", "series": [{"series": "On oxides, In(CH₃)₃ converts the oxide: a metal atom leaves with CH₃ ligands, and the rest of the reagent stays", "what_changes": "the surface", "here": "bare rutile SnO₂(110)"}, {"series": "On the (110) face of a rutile dioxide, In(CH₃)₃ converts the oxide: a metal atom leaves with CH₃ ligands, and the rest of the reagent stays", "what_changes": "the compound", "here": "SnO₂"}, {"series": "On bare rutile SnO₂(110), a reagent converts the oxide: one Sn atom leaves with CH₃ ligands, and the rest of the reagent stays", "what_changes": "the reagent", "here": "In(CH₃)₃"}, {"series": "On bare rutile SnO₂(110), M(CH₃)₃ converts the oxide: one Sn atom leaves with CH₃ ligands, and the rest of the reagent stays", "what_changes": "the central atom M", "here": "In"}], "method": {"slab": "The slab was cut from the bulk crystal, with 4 trilayers, of which the lowest 2 are held. Its back is bare and relaxed. For this record DFT relaxed all but the 72 held atoms of the slab's 144 (Sn₄₈O₉₆), in a periodic cell of 11.71 by 11.71 Å at 70° (1.29 nm²) that is 32.5 Å high.", "dft": "Plane-wave PAW DFT in our DFT code, with a cutoff of 570 eV (around which the plane waves fade out), the Γ point alone, Gaussian smearing of 0.02 eV and a dipole correction. Each gas is one molecule in a box, at the same cutoff. Structures were converged on r²SCAN+rVV10's own forces, to 0.03 eV/Å unless a doubt says otherwise, by our optimiser, in which a learned potential only chooses the next point. Each energy is then a single point with a search for lower electronic states, magnetic ones included. The values in HSE06-D3(BJ), rev-vdW-DF2, RPBE and ωB97M-V are such single points on r²SCAN+rVV10's structures, and not those methods' own minima or saddles. RPBE has no dispersion term, so can put a state that dispersion binds, as it does a large adsorbed molecule, far too high.", "search": "Each changed surface was searched with the potential PET-MAD-S 1.6, learned from r²SCAN without spin, with D3(BJ) added, in 480 relaxations from random starts, short hot dynamics, ligands placed anew and hops of anions. Only forms in which every ligand is whole and bonded to some metal atom or the new centre, and no other metal atom has moved by over 1.6 Å, were counted. Those counts include a deeper search, from new starts and with more moves of anions, for the surface with 2 In in place of its Sn atom, and 2 CH₃ adsorbed. Molecules' shapes and spins were searched with the learned potential OrbMol-v2. DFT relaxed the lowest one or few of each, and its own lowest is given. A lower form may exist."}, "known_errors": ["This sort of step hasn't been checked against measurements on surfaces.", "A search with twice the effort and another seed led DFT to a form of one of the changed surfaces over 0.1 eV lower in 11 of 46 repeated cases (by up to 1.33 eV). Those repeats were made without any deeper search. On halides, slabs with 1.5 to 2.1 times the atoms changed 12 cases' energies by 0.076 eV on average (2.1% of their mean size), and by at most 0.22. VASP, on the same structures and where it found the same total moments, changed 26 cases' energies by 0.035 eV on average (1.3% of their mean size), and by at most 0.18. A finer k-mesh changed 24 cases' energies by 0.007 eV on average (0.2% of their mean size), and by at most 0.08.", "With two or more ligands on the atom, one search alone can miss a far lower form. ", "Molecules and crystals passed our check of the changes between like cases, against measured or tabulated enthalpies, which include the vibrations that these energies lack. r²SCAN+rVV10's mean errors, with their shares of the enthalpies' mean size, were 0.17 eV (5%) for 19 sublimations of halides, 0.10 eV (9%) for 13 gaseous dimers and adducts, 0.31 eV (33%) for 9 gas reactions that each exchange two to four F for Cl (half of it from InF₃ alone) and 0.33 eV (35%) for 4 reactions that form gaseous acetylacetonates. In the first two groups its values mostly lie above the enthalpies. On r²SCAN+rVV10's structures the four shares were 4, 8, 50 and 52% in HSE06-D3(BJ); 11, 10, 39 and 46% in rev-vdW-DF2; 43, 42, 41 and 53% in RPBE; 4, 5, 35 and 24% in ωB97M-V.", "Energies are electronic ones, extrapolated to no smearing, with no zero-point, thermal or entropy terms and no spin–orbit coupling. They hold for this slab and coverage, and the slab's size wasn't varied for this case.", "These are differences between minima. No barrier was calculated, nor any decomposition of the ligands, and each gas is the one written molecule, though some would condense or form larger ones.", "A conversion counts from the free reagent and the bare surface, so it includes the binding of all that stays. The merely adsorbed reagent may lie far lower, so a negative value doesn't show that the oxide is etched."], "doubts": ["Binding on this face changes with the number of layers. On the bare slab, split water is bound about 0.1 eV (6%) more weakly than with five or six."], "values": [{"quantity": "energy of the conversion", "definition": "[the starting surface] + 2 In(CH₃)₃ → [the surface with 2 In in place of its Sn atom, and 2 CH₃ adsorbed] + Sn(CH₃)₄", "eV": {"r²SCAN+rVV10": -4.4, "HSE06-D3(BJ)": -4.39, "rev-vdW-DF2": -3.85, "RPBE": -2.72, "ωB97M-V": -4.47}, "agreement": "The 4 methods with dispersion agree on the sign, and span 0.62 eV, or 14% of r²SCAN+rVV10's value. RPBE, without dispersion, has the same sign as r²SCAN+rVV10."}], "notes": ["In the search for the surface with 2 In in place of its Sn atom, and 2 CH₃ adsorbed, the learned potential met a form 1.42 eV below its own lowest, in which a ligand broke up or bonded to another atom than a metal's, and which DFT didn't calculate. That form was passed over, so the state may be metastable."], "states": {"about": "All of these are r²SCAN+rVV10's, unless a key names another method. An atom's number is its place in the cell, and a bonded neighbour is any atom within about 1.3 times the sum of the covalent radii. A slab's gap and edges are those of the whole thin slab at its k-points, surface states and underside included, so they aren't the material's own. Where a molecule has no bound empty level, its LUMO is a state of its box. The dipole is the whole cell's, and is positive where its positive end is on top. Numbers differ from state to state. Positions are those of the reacting atom, its ligands and their bonded neighbours, or of the atoms around a vacancy, with the vacuum along +z.", "each": [{"state": "the starting surface", "formula": "Sn₄₈O₉₆", "bonded_neighbours_Å": {"Sn116": "O104 1.98, O127 2.05, O128 2.05, O134 2.05, O133 2.05"}, "bonds_that_tie_it_to_the_surface_Å": {"Sn116": [1.98, 2.05, 2.05, 2.05, 2.05]}, "bader_charges_e": {"Sn116": 2.53}, "gap_eV": {"r²SCAN+rVV10": 1.44, "HSE06-D3(BJ)": 2.43}, "band_edges_from_the_vacuum_eV": {"r²SCAN+rVV10": {"highest_filled": -7.84, "lowest_empty": -6.4}, "HSE06-D3(BJ)": {"highest_filled": -8.65, "lowest_empty": -6.22}}, "dipole_e_Å": -0.02, "positions_Å": "O104 12.41 4.58 15.33; Sn116 12.40 4.58 17.31; O127 10.38 4.69 17.60; O128 13.00 6.52 17.60; O133 11.81 2.64 17.60; O134 14.43 4.48 17.60"}, {"state": "In(CH₃)₃", "formula": "InC₃H₉", "bonded_neighbours_Å": {"In1": "C2 2.17, C6 2.17, C10 2.17"}, "bader_charges_e": {"In1": 1.23, "C10": -0.38}}, {"state": "the surface with 2 In in place of its Sn atom, and 2 CH₃ adsorbed", "formula": "In₂Sn₄₇C₂H₆O₉₆", "other_starts_relaxed_by_dft_lie_higher_by_eV": [0.11, 0.16, 0.21, 0.48], "bonded_neighbours_Å": {"In144": "O104 2.06, O127 2.10, O126 2.11, O132 2.13, O133 2.24", "In145": "O140 2.10, O139 2.12, O133 2.27, C146 2.12"}, "bonds_that_tie_it_to_the_surface_Å": {"In144": [2.06, 2.1, 2.11, 2.13, 2.24], "In145": [2.1, 2.12, 2.27]}, "ligands'_bonds_to_metal_atoms_Å": ["CH₃: C146–In145 2.12", "CH₃: C150–Sn118 2.15"], "bader_charges_e": {"In144": 1.97, "In145": 1.58, "C146": -0.34, "C150": -0.38, "sum over the ligands": -0.51}, "gap_eV": {"r²SCAN+rVV10": 1.48, "HSE06-D3(BJ)": 2.47}, "band_edges_from_the_vacuum_eV": {"r²SCAN+rVV10": {"highest_filled": -6.43, "lowest_empty": -4.94}, "HSE06-D3(BJ)": {"highest_filled": -7.2, "lowest_empty": -4.74}}, "dipole_e_Å": 0.98, "positions_Å": "O104 12.42 4.57 15.30; Sn118 16.27 -0.95 17.61; O126 10.26 4.68 17.68; O127 13.05 6.59 17.68; O132 11.77 2.62 17.68; O133 14.53 4.50 17.83; O139 14.44 1.98 18.85; O140 16.82 3.59 18.89; In144 12.34 4.64 17.36; In145 14.99 3.73 19.92; C146 14.21 4.63 21.67; H147 13.21 4.23 21.84; H148 14.86 4.40 22.51; H149 14.16 5.70 21.51; C150 16.29 -0.86 19.76; H151 16.22 -1.88 20.14; H152 17.23 -0.43 20.09; H153 15.45 -0.26 20.09"}, {"state": "Sn(CH₃)₄", "formula": "SnC₄H₁₂", "bonded_neighbours_Å": {"Sn1": "C14 2.15, C6 2.15, C10 2.15, C2 2.15"}, "bader_charges_e": {"Sn1": 1.61, "C2": -0.39, "C6": -0.39, "C10": -0.39, "C14": -0.39}, "homo_lumo_gap_eV": {"r²SCAN+rVV10": 6.39, "HSE06-D3(BJ)": 6.62}, "positions_Å": "Sn1 8.67 8.25 9.00; C2 9.98 7.96 10.68; H3 10.98 8.34 10.45; H4 9.60 8.49 11.55; H5 10.06 6.90 10.92; C6 6.70 7.53 9.50; H7 6.03 7.64 8.65; H8 6.74 6.47 9.77; H9 6.29 8.09 10.34; C10 8.56 10.34 8.51; H11 7.89 10.50 7.67; H12 8.20 10.91 9.37; H13 9.55 10.72 8.24; C14 9.42 7.16 7.30; H15 9.51 6.10 7.54; H16 8.75 7.27 6.45; H17 10.41 7.53 7.02"}]}, "run_times": ["r²SCAN+rVV10 relaxation in our DFT code, with the learned potential PET-MAD choosing the steps, 6 runs (144 to 153 atoms): 77 to 290 s each on 16 vCPUs (AMD EPYC, Intel Xeon).", "r²SCAN+rVV10 single point in our DFT code, with a search for lower electronic states, 6 runs (144 to 153 atoms): 75 to 234 s each on 16 vCPUs (AMD EPYC, Intel Xeon, Intel Xeon 6975P-C).", "search for low forms with the learned potential PET-MAD and D3(BJ), 4 runs (147 to 153 atoms): 2,686 to 3,445 s each on 16 vCPUs (AMD EPYC, Intel Xeon).", "search for low forms with the learned potential PET-MAD and D3(BJ) (144 atoms): 1,638 s on 32 vCPUs (Intel Xeon).", "rev-vdW-DF2 single point in our DFT code, with a search for lower electronic states, 2 runs (144 to 153 atoms): 55 to 128 s each on 16 vCPUs (AMD EPYC, Intel Xeon).", "RPBE single point in our DFT code, with a search for lower electronic states, 2 runs (144 to 153 atoms): 53 to 78 s each on 16 vCPUs (AMD EPYC, Intel Xeon).", "HSE06-D3(BJ) single point in our DFT code, with a search for lower electronic states (144 atoms): 14 s on one H200.", "ωB97M-V single point in our DFT code, with a search for lower electronic states (144 atoms): 31 s on one H200.", "search for a molecule's low forms with the learned potential OrbMol-v2, 2 runs (13 to 17 atoms): 16 to 56 s each on 8 vCPUs (AMD EPYC).", "r²SCAN+rVV10 relaxation of a molecule in our DFT code, with the learned potential OrbMol-v2 choosing the steps, 2 runs (13 to 17 atoms): 21 to 38 s each on 16 vCPUs (AMD EPYC).", "r²SCAN+rVV10 single point of a molecule in our DFT code, with a search for lower electronic states, 2 runs (13 to 17 atoms): 53 to 147 s each on 8 vCPUs (AMD EPYC, AMD EPYC 9755).", "rev-vdW-DF2 single point of a molecule in our DFT code, with a search for lower electronic states, 2 runs (13 to 17 atoms): 32 to 106 s each on 8 vCPUs (AMD EPYC, AMD EPYC 9755).", "RPBE single point of a molecule in our DFT code, with a search for lower electronic states, 2 runs (13 to 17 atoms): 19 to 48 s each on 8 vCPUs (AMD EPYC, AMD EPYC 9755).", "HSE06-D3(BJ) single point of a molecule in our DFT code, with a search for lower electronic states (13 atoms): 15 s on one H200.", "ωB97M-V single point of a molecule in our DFT code, with a search for lower electronic states (13 atoms): 29 s on one H200.", "HSE06-D3(BJ) single point in our DFT code, with a search for lower electronic states (153 atoms): 24 s on one H100.", "ωB97M-V single point in our DFT code, with a search for lower electronic states (153 atoms): 55 s on one H100.", "HSE06-D3(BJ) single point of a molecule in our DFT code, with a search for lower electronic states (17 atoms): 37 s on 16 vCPUs (AMD EPYC).", "ωB97M-V single point of a molecule in our DFT code, with a search for lower electronic states (17 atoms): 197 s on 16 vCPUs (Intel Xeon)."]}